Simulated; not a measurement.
{"formula": "Ag3Au2Zn9", "space_group": "C2/m", "property": "electric field gradients and quadrupole couplings", "method": {"name": "r²SCAN", "program": "dft", "known_error": "These runs use's own PAW data, which differ from the ground state's."}, "notes": ["The gradients are for atoms at rest. Vzz is the tensor's principal value of largest size. A coupling is the size of eQVzz/h, for the isotope's tabulated quadrupole moment Q (Stone, IAEA, INDC(NDS)-0833, 2021). A site's number counts its element's sites in the structure's order.", "Spin–orbit coupling is left out, which can move the gradients at and beside Au. In our tests it moved some heavy elements' by next to nothing, and Bi's in Bi₂Se₃ by over half."], "caution": "Some of these results are doubtful; see the notes after them.", "structure": {"cell": {"a": 10.48, "b": 9.941, "c": 4.399, "beta": 104.71}, "sites": [["Ag", "2a", 0, 0, 0], ["Ag", "4i", 0.2666, 0, 0.1451], ["Au", "4h", 0, 0.3488, 0.5], ["Zn", "2b", 0, 0.5, 0], ["Zn", "8j", 0.1365, 0.2653, 0.0726], ["Zn", "8j", 0.1437, 0.1257, 0.5696]], "relaxed_in": "r²SCAN", "starting_structure": "a calculated one from the Alexandria database"}, "values": {"sites": {"Ag1": {"Vzz_1e21_V_per_m2": -6.43, "asymmetry": 0.5}, "Ag2": {"Vzz_1e21_V_per_m2": -4.35, "asymmetry": 0.45}, "Au": {"Vzz_1e21_V_per_m2": 14.3, "asymmetry": 0.04, "Vzz_axis": "at 57° to its shortest bond (to Zn)", "isotope": "197Au", "quadrupole_coupling_size_MHz": 189, "highest_NQR_line_MHz": 94.8}, "Zn1": {"Vzz_1e21_V_per_m2": 6.23, "asymmetry": 0.84, "isotope": "67Zn", "quadrupole_coupling_size_MHz": 18.4, "highest_NQR_line_MHz": 4.99}, "Zn2": {"Vzz_1e21_V_per_m2": 2.13, "asymmetry": 0.74, "isotope": "67Zn", "quadrupole_coupling_size_MHz": 6.29, "highest_NQR_line_MHz": 1.74}, "Zn3": {"Vzz_1e21_V_per_m2": 5.21, "asymmetry": 0.4, "isotope": "67Zn", "quadrupole_coupling_size_MHz": 15.4, "highest_NQR_line_MHz": 4.47}}}, "ground_state": {"method": "r²SCAN", "program": "dft", "energy_above_hull_meV_per_atom": 66, "magnetic_order": "none"}, "notes_on_the_results": {"notes": ["By Löwdin's projections in the DFT code, Au's d orbitals hold 9.77 electrons, and dxy + dx²−y² − (dxz + dyz)/2 − dz² is −0.03, with z along the axis of Vzz. These counts move charge from anions to cations, so they compare only between sites with like neighbours, and to about 0.03 electron. A positive imbalance makes Vzz more positive, but uneven p orbitals, which aren't counted, often outweigh it.", "The gradient at Au is less sure than the known error says. Those of linear gold(I) were 11 to 38% too small, and those of square-planar gold(III) up to 1.9 mm/s off, most of all where the measured one is near zero.", "At Ag1, Ag2, Zn1, Zn2 and Zn3, a coarser mesh of k-points may change the gradient by up to a quarter, or by 0.04 × 10²¹ V/m² where it is small.", "Where the asymmetry is near 1, Vzz's sign and axis say little."]}, "run_times": {"this_property": ["r²SCAN single point with electric field gradients (14 atoms, 972 k-points): 18 s on 16 vCPUs (Intel Xeon).", "r²SCAN single point with electric field gradients on a coarser k-mesh as a check (14 atoms, 432 k-points): 98 s on 4 vCPUs (Intel Xeon).", "r²SCAN single point (14 atoms, 432 k-points): 36 s on 16 vCPUs (Intel Xeon).", "Together these used 21 vCPU-minutes."]}}